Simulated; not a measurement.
{"step": "C6H6* → cyclo[CCHCHCHCHCH]* + H*", "abbreviations": {"C6H6": "benzene, C6H6"}, "face": "Co(0001)", "about": "Part of a network of reactions for the thermal atomic layer deposition of Co on itself. The slab was cut from the crystal at rev-vdW-DF2's lattice (a = 2.478, c = 4.003 Å), and is 6.0 Å thick, with its lowest 50% of atoms held. It's a magnet in rev-vdW-DF2, with up to 1.7 μB on an atom, and the learned potentials that proposed its structures take no spin. In rev-vdW-DF2's tests of this slab with Cl, CO and an adatom, a finer k-mesh than the energies' moved an energy of adsorption by up to 0.02 eV (1.2%), a wider cell (where the site was the same) by 0.01 eV (0.7%), and more held layers by 0.02 eV (0.9%), where the percentages are of those energies' mean size. r²SCAN+rVV10 makes the clean slab a stronger magnet than rev-vdW-DF2 does (1.80 μB an atom against 1.67), and can stand apart on it: counted from CH₄ and H₂, it puts a C atom 0.67 eV higher, against at most 0.13 on the pure metals without spin.", "method": "Plane-wave PAW DFT in our DFT code. rev-vdW-DF2 made the structures and vibrations, from starts that learned potentials proposed, and r²SCAN+rVV10, optB88-vdW and RPBE are single points on those structures. optB88-vdW is close kin to rev-vdW-DF2, so their agreement shows little, and RPBE has no dispersion, so it binds large fragments too weakly. A star marks what is adsorbed. Each fragment is alone in its cell on a clean face, where a film that grows is crowded and rough. Energies are electronic, with no zero-point energy unless they say so. The slab is Co64, with its lowest 32 atoms held, in a cell of 0.85 nm² by 22.5 Å, with a dipole correction. Its k-mesh is 2×2 shifted for structures and 3×3 shifted for energies, which are extrapolated from a Gaussian smearing of 0.2 eV. Each energy had a search for lower electronic states. rev-vdW-DF2's also tested for a magnet, and the other methods have spin only where it found one. Wavenumbers are with the slab held still, so by the reduced mass the stretch of a bond to one of its atoms is too low, by up to about half where that atom is much the lighter. Reactants and products are each at their lowest found, and apart, from runs that aren't among those timed here. Free molecules and solids were relaxed in rev-vdW-DF2 too, in cells and meshes of their own, and each method has one cutoff for them and the slab. Atoms count as bonded within 1.22 times the sum of their covalent radii plus 0.1 Å, and hollows of different stacking aren't told apart.", "search": "The learned potential PET-MAD began 18 scans and 40 guesses with the bonds half made, and refined the lowest, which it also tried at 24 other places. Another learned potential climbed from 32 copies of the lowest tops. DFT tried 4 of the lowest paths, and a lower one may exist. Moves between sites and conformers are taken to be faster than the step. One calculator jumped between all these structures, which is the likely cause of any warning on its trajectory's energy.", "known_errors": ["Against 15 barriers of small molecules on Ru, Rh, Ir and NiAl, derived from measurements (three are those of functionals that match molecular beams, one of them RPBE), the mean absolute error was 0.41 eV (46% of the mean size) in rev-vdW-DF2, 0.50 (55%) in r²SCAN+rVV10, 0.35 (39%) in optB88-vdW and 0.16 (18%) in RPBE. On average rev-vdW-DF2 put the 7 from the gas 0.56 eV (77%) too low, the 5 splittings on the surface 0.29 eV (31%) too low and the 3 recombinations 0.28 eV (22%) too high. In rev-vdW-DF2, 29 differences between them of over 0.2 eV (0.87 on average) were 58% off, and 86% had the right sign. So rev-vdW-DF2 missed our pass mark (0.2 eV and 25%, with differences under 50% off and 85% right in sign). RPBE met it. Trends between faces are barely tested. No measured case had a halogen, a precursor or a large ligand, or was on Mo or a silicide.", "A random 162 steps were searched again on PET-MAD alone, about three times as hard and from another seed. In rev-vdW-DF2 its top was over 0.1 eV lower (about 14% of a typical barrier) in 24, and that much higher in 11. Only 10 of the lower ones were converged saddles that lead to the products, and those were at most 0.5 eV lower.", "As a test of the program alone, VASP made r²SCAN+rVV10 single points on the same structures for 1099 steps of smaller fragments without spin. Its barriers differed from our DFT code's by a mean 0.004 eV (0.6% of their mean size), and by at most 0.03."], "outcome": "The top is a saddle that was converged on DFT's forces, with a negative curvature along its mode. DFT relaxations from its two sides gave the structures before and after it. Those could stop at 0.05 eV/Å, so either may be a shelf and no true minimum.", "top_above_the_reactants_eV": {"rev-vdW-DF2": 1.0, "r²SCAN+rVV10": 0.99, "optB88-vdW": 1.06, "RPBE": 1.08, "range": "0.09 eV, 9% of their mean size (0.07 eV without RPBE)"}, "top_above_the_free_molecule_eV": {"rev-vdW-DF2": -0.63, "r²SCAN+rVV10": -0.62, "optB88-vdW": -0.36, "RPBE": 1.33, "range": "1.96 eV, 267% of their mean size (0.27 eV without RPBE)", "signs": "differ, but only by RPBE's"}, "reaction_energy_eV": {"rev-vdW-DF2": 0.58, "r²SCAN+rVV10": 0.44, "optB88-vdW": 0.61, "RPBE": 0.62, "range": "0.18 eV, 32% of their mean size (0.17 eV without RPBE)", "signs": "agree"}, "rates": {"about": "By transition-state theory, at kT/h over the highest in free energy of the top and the two sides, with no tunnelling, diffusion or count of equivalent paths. Where two fragments meet, a constant is per site, and is to be multiplied by both coverages. The adsorbate's atoms vibrate harmonically on a rigid slab, with imaginary modes and those under 50 cm⁻¹ raised to that, which understates the entropy of what is loosely bound.", "°C": [200, 300, 400], "forward": {"rev-vdW-DF2_zero_point_change_to_the_top_eV": -0.17, "rev-vdW-DF2_prefactor_over_the_top_at_300_°C_per_s": "5.6e+12", "log10_rate_constant_per_s": {"rev-vdW-DF2": [3.8, 5.4, 6.6], "r²SCAN+rVV10": [3.9, 5.5, 6.7], "optB88-vdW": [3.2, 4.9, 6.2], "RPBE": [2.9, 4.7, 6.0], "range": [1.0, 0.8, 0.7], "range_without_RPBE": [0.7, 0.6, 0.5]}}, "backward": {"rev-vdW-DF2_zero_point_change_to_the_top_eV": -0.04, "rev-vdW-DF2_prefactor_over_the_top_at_300_°C_per_s": "1.4e+13", "log10_rate_constant_per_s": {"rev-vdW-DF2": [9.0, 9.8, 10.4], "r²SCAN+rVV10": [7.7, 8.7, 9.4], "optB88-vdW": [8.8, 9.6, 10.2], "RPBE": [8.6, 9.4, 10.0], "range": [1.3, 1.1, 1.0], "range_without_RPBE": [1.3, 1.1, 1.0]}}, "from_the_gas": {"about": "Of an ideal gas that is trapped at every collision, and then either leaves or takes this step, on 15 sites a nm².", "collisions_per_site_and_s_at_10_Pa": [9100.0, 8300.0, 7700.0], "log10_chance_per_collision": {"rev-vdW-DF2": [0.0, 0.0, 0.0], "r²SCAN+rVV10": [0.0, 0.0, 0.0], "optB88-vdW": [0.0, 0.0, -0.1], "RPBE": [-15.8, -13.5, -11.9], "range": [15.8, 13.5, 11.9], "range_without_RPBE": [0.0, 0.0, 0.1]}}}, "in_rev-vdW-DF2": {"apart": {"C6H6*": "C to 1 Co (×3)", "cyclo[CCHCHCHCHCH]*": "C to 3 Co; C to 1 Co (×5)", "H*": "H to 3 Co"}, "along_the_path": {"before": {"eV_against_the_top_on_the_structures_mesh": -0.91, "parting_C3–H4_Å": 1.1, "bonded": "C to 1 Co (×3)"}, "top": {"eV_against_the_top_on_the_structures_mesh": 0.0, "parting_C3–H4_Å": 1.76, "bonded": "C to 1 Co (×5); C to 3 Co; H to 1 Co"}, "after": {"eV_against_the_top_on_the_structures_mesh": -0.41, "parting_C3–H4_Å": 2.72, "bonded": "C to 1 Co (×3); C to 3 Co; H to 3 Co"}}, "at_the_top": {"bonds_to_the_slab_Å": {"C1–Co(s)": [1.99], "C3–Co(s)": [1.88, 2.24, 2.24], "H4–Co(s)": [1.53], "C5–Co(s)": [1.99], "C7–Co(s)": [2.33], "C9–Co(s)": [2.08], "C11–Co(s)": [2.32]}, "own_bonds_Å": {"C1–C3": 1.46, "C3–C5": 1.46, "C5–C7": 1.43, "C7–C9": 1.44, "C1–C11": 1.43, "C9–C11": 1.44}, "bader_charge_e": -0.64, "bader_charges_e": {"C1": -0.13, "C3": -0.24, "C5": -0.12, "C7": -0.11, "C9": -0.12, "C11": -0.11}, "work_function_eV": {"clean": 5.21, "with_it": 4.14}, "d_band_centre_of_the_bonded_atoms_when_clean_eV": -1.39, "moment_of_the_cell_μB": {"clean": 106.89, "with_it": 104.44}, "largest_move_of_a_slab_atom_Å": 0.16, "wavenumbers_cm-1": "818i 66 136 139 210 212 263 385 434 503 548 579 620 722 736 751 838 841 901 932 949 968 1078 1104 1174 1275 1318 1326 1384 1394 1786 3022 3025 3035 3035 3059", "structure_Å": "C1 0.00 0.00 2.00; H2 0.09 -1.03 2.35; C3 1.16 0.77 1.58; H4 2.70 -0.09 1.56; C5 1.25 2.17 2.00; H6 2.19 2.60 2.35; C7 0.01 2.87 2.12; H8 0.02 3.92 2.45; C9 -1.25 2.16 2.13; H10 -2.12 2.66 2.56; C11 -1.23 0.72 2.12; H12 -2.13 0.19 2.45; Co(s) -0.35 0.16 0.04; Co(s) 2.21 0.17 0.14; Co(s) 0.94 2.39 0.04; Co(s) -1.60 2.37 0.09"}}, "notes": ["In RPBE the reactant lies above the free molecule at this structure, so that method's rates here mean little.", "No barrier was sought between the gas and its adsorbed state."], "run_times": ["a search for a fragment's poses with the learned potential PET-MAD (76 atoms): 508 s on 16 vCPUs (AMD EPYC).", "a search for a step's saddles with the learned potential PET-MAD (76 atoms): 1,066 s on 16 vCPUs (Intel Xeon).", "rev-vdW-DF2 search for a saddle and its ends in our DFT code, with the learned potential PET-MAD choosing the steps, 2 runs (76 atoms): 1,452 to 1,835 s each on 16 vCPUs (AMD EPYC, Intel Xeon).", "rev-vdW-DF2 relaxation of a slab in our DFT code (64 atoms): 82 s on 16 vCPUs (Intel Xeon).", "rev-vdW-DF2 single point on a slab in our DFT code, with a search for lower electronic states, 3 runs (64 to 76 atoms): 138 to 412 s each on 16 vCPUs (Intel Xeon).", "r²SCAN+rVV10 single point on a slab in our DFT code, with a search for lower electronic states, 2 runs (64 to 76 atoms): 241 to 1,727 s each on 16 vCPUs (AMD EPYC, Intel Xeon).", "optB88-vdW single point on a slab in our DFT code, with a search for lower electronic states, 2 runs (64 to 76 atoms): 220 to 277 s each on 16 vCPUs (Intel Xeon).", "RPBE single point on a slab in our DFT code, with a search for lower electronic states, 2 runs (64 to 76 atoms): 124 to 272 s each on 16 vCPUs (AMD EPYC, Intel Xeon).", "searches for saddles and their ends with a learned potential, and not DFT (76 atoms): 19 s on one shared H100.", "rev-vdW-DF2 force constants of an adsorbate by finite differences in our DFT code, 2 runs (76 atoms): 1,493 to 1,562 s each on 16 vCPUs (Intel Xeon)."]}